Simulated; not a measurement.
{"series": "On SrF₂(111), one Sr atom takes 1 of an anionic ligand in exchange for the surface's halide", "what_changes": "the ligand", "about": "These values are gathered from the members' own records, and the series may have further members that aren't given here. A pair of members is compared in the methods that have both. The methods disagree on it if two put it in opposite orders, each by more than any stated margin, and it's otherwise too close to tell if one is within that margin. Signs are counted likewise. A percentage is null where the mean size is within the margin. Agreement between methods doesn't show that they're right.", "quantities": [{"quantity": "the energy to take up the last ligand from its acid, in eV", "methods_and_checks": ["A model of a step in thermal atomic layer etching. Materials and reagents are varied systematically, so this pair needn't be a known or workable etch. Each value is the energy of its equation's right side less the left, so a large positive one is a very unfavourable step. What isn't in square brackets is a gas. Each gas is the one written molecule, though some would condense or form dimers, as those of Al and Ga do strongly. Plane-wave PAW DFT, with no zero-point terms. Learned potentials proposed the structures, r²SCAN+rVV10 converged them, and any other method is a single point on those. RPBE has no dispersion term, so can put a state that dispersion binds, as it does a large adsorbed molecule, far too high. This sort missed our check against the temperatures at which chlorosilanes and TiCl₄ begin to etch fluoride powders, which tests only an order. Over 17 cases, the energy of an atom's whole removal from one flat face in r²SCAN+rVV10 put 28 of 38 like pairs (74%) in the measured order, where the mark was 75% and chance gives 50%. Those cases rest on seven slabs, and no other ligand or sort of surface was tested. With two or more ligands on the atom, one search alone can miss a far lower form. "], "members": [{"member": "Br", "note": "[surface] + HBr → [Sr with 1 Br] + HF.", "r²SCAN+rVV10": -0.31, "HSE06-D3(BJ)": -0.5, "rev-vdW-DF2": -0.19, "RPBE": -0.07, "ωB97M-V": -0.34}, {"member": "CF₃COO", "note": "[surface] + CF₃COOH → [Sr with 1 CF₃COO] + HF.", "r²SCAN+rVV10": -0.14, "HSE06-D3(BJ)": -0.19, "rev-vdW-DF2": -0.06, "RPBE": 0.33, "ωB97M-V": -0.15}, {"member": "CH₃", "note": "[surface] + CH₄ → [Sr with 1 CH₃] + HF.", "r²SCAN+rVV10": 3.21, "HSE06-D3(BJ)": 3.06, "rev-vdW-DF2": 3.15, "RPBE": 3.22, "ωB97M-V": 3.13}, {"member": "CH₃COO", "note": "[surface] + CH₃COOH → [Sr with 1 CH₃COO] + HF.", "r²SCAN+rVV10": 0.21, "HSE06-D3(BJ)": 0.09, "rev-vdW-DF2": 0.23, "RPBE": 0.5, "ωB97M-V": 0.18}, {"member": "C₂H₅", "note": "[surface] + C₂H₆ → [Sr with 1 C₂H₅] + HF.", "r²SCAN+rVV10": 3.31, "HSE06-D3(BJ)": 3.16, "rev-vdW-DF2": 3.28, "RPBE": 3.54, "ωB97M-V": 3.25}, {"member": "H", "note": "[surface] + H₂ → [Sr with 1 H] + HF.", "r²SCAN+rVV10": 2.52, "HSE06-D3(BJ)": 2.3, "rev-vdW-DF2": 2.44, "RPBE": 2.3, "ωB97M-V": 2.39}, {"member": "HCOO", "note": "[surface] + HCOOH → [Sr with 1 HCOO] + HF.", "r²SCAN+rVV10": 0.18, "HSE06-D3(BJ)": 0.1, "rev-vdW-DF2": 0.22, "RPBE": 0.43, "ωB97M-V": 0.16}, {"member": "I", "note": "[surface] + HI → [Sr with 1 I] + HF.", "r²SCAN+rVV10": -0.26, "HSE06-D3(BJ)": -0.52, "rev-vdW-DF2": -0.11, "RPBE": 0.03, "ωB97M-V": -0.29}, {"member": "Me₂amd", "note": "[surface] + H(Me₂amd) → [Sr with 1 Me₂amd] + HF. Me₂amd is N,N'-dimethylacetamidinate.", "r²SCAN+rVV10": 1.4, "HSE06-D3(BJ)": 1.21, "rev-vdW-DF2": 1.43, "RPBE": 2.01, "ωB97M-V": 1.39}, {"member": "NH₂", "note": "[surface] + NH₃ → [Sr with 1 NH₂] + HF.", "r²SCAN+rVV10": 2.04, "HSE06-D3(BJ)": 1.93, "rev-vdW-DF2": 1.98, "RPBE": 2.05, "ωB97M-V": 1.99}, {"member": "NMe₂", "note": "[surface] + HNMe₂ → [Sr with 1 NMe₂] + HF. NMe₂ is dimethylamide.", "r²SCAN+rVV10": 2.22, "HSE06-D3(BJ)": 2.09, "rev-vdW-DF2": 2.21, "RPBE": 2.64, "ωB97M-V": 2.22}, {"member": "OCH₃", "note": "[surface] + CH₃OH → [Sr with 1 OCH₃] + HF.", "r²SCAN+rVV10": 0.89, "HSE06-D3(BJ)": 0.79, "rev-vdW-DF2": 0.84, "RPBE": 1.0, "ωB97M-V": 0.88}, {"member": "OiPr", "note": "[surface] + iPrOH → [Sr with 1 OiPr] + HF. OiPr is isopropoxide.", "r²SCAN+rVV10": 0.71, "HSE06-D3(BJ)": 0.57, "rev-vdW-DF2": 0.7, "RPBE": 1.11, "ωB97M-V": 0.68}, {"member": "acac", "note": "[surface] + Hacac → [Sr with 1 acac] + HF. acac is acetylacetonate.", "r²SCAN+rVV10": 0.4, "HSE06-D3(BJ)": 0.33, "rev-vdW-DF2": 0.54, "RPBE": 1.19, "ωB97M-V": 0.33}, {"member": "acnac", "note": "[surface] + Hacnac → [Sr with 1 acnac] + HF. acnac is 4-iminopent-2-en-2-olate.", "r²SCAN+rVV10": 0.92, "HSE06-D3(BJ)": 0.73, "rev-vdW-DF2": 0.97, "RPBE": 1.47, "ωB97M-V": 0.85}, {"member": "dmae", "note": "[surface] + Hdmae → [Sr with 1 dmae] + HF. dmae is 2-dimethylaminoethoxide.", "r²SCAN+rVV10": 0.37, "HSE06-D3(BJ)": 0.21, "rev-vdW-DF2": 0.39, "RPBE": 1.03, "ωB97M-V": 0.34}], "agreement": {"margin": 0.03, "all methods but RPBE": {"on_each_member's_sign": {"agree": 16, "disagree": 0}, "on_each_pair's_order": {"agree": 116, "disagree": 1, "too_close_to_tell": 3}}, "all methods": {"on_each_member's_sign": {"agree": 14, "disagree": 1, "too_close_to_tell": 1}, "on_each_pair's_order": {"agree": 111, "disagree": 5, "too_close_to_tell": 4}}, "HSE06-D3(BJ) against r²SCAN+rVV10": {"on_each_member's_sign": {"agree": 16, "disagree": 0}, "on_each_pair's_order": {"agree": 116, "disagree": 0, "too_close_to_tell": 4}, "mean_difference": -0.144, "mean_absolute_difference_as_percent_of_the_mean_size": 12.1, "mean_absolute_difference_in_changes_between_members_as_percent_of_their_mean_size": 4.8}, "rev-vdW-DF2 against r²SCAN+rVV10": {"on_each_member's_sign": {"agree": 16, "disagree": 0}, "on_each_pair's_order": {"agree": 117, "disagree": 0, "too_close_to_tell": 3}, "mean_difference": 0.0219, "mean_absolute_difference_as_percent_of_the_mean_size": 5.0, "mean_absolute_difference_in_changes_between_members_as_percent_of_their_mean_size": 6.1}, "ωB97M-V against r²SCAN+rVV10": {"on_each_member's_sign": {"agree": 16, "disagree": 0}, "on_each_pair's_order": {"agree": 117, "disagree": 0, "too_close_to_tell": 3}, "mean_difference": -0.0413, "mean_absolute_difference_as_percent_of_the_mean_size": 3.5, "mean_absolute_difference_in_changes_between_members_as_percent_of_their_mean_size": 2.7}, "RPBE against r²SCAN+rVV10": {"on_each_member's_sign": {"agree": 14, "disagree": 1, "too_close_to_tell": 1}, "on_each_pair's_order": {"agree": 112, "disagree": 4, "too_close_to_tell": 4}, "mean_difference": 0.319, "mean_absolute_difference_as_percent_of_the_mean_size": 29.1, "mean_absolute_difference_in_changes_between_members_as_percent_of_their_mean_size": 22.3}}}, {"quantity": "the energy for the atom to leave with its ligands, in eV", "methods_and_checks": ["A model of a step in thermal atomic layer etching. Materials and reagents are varied systematically, so this pair needn't be a known or workable etch. Each value is the energy of its equation's right side less the left, so a large positive one is a very unfavourable step. What isn't in square brackets is a gas. Each gas is the one written molecule, though some would condense or form dimers, as those of Al and Ga do strongly. Plane-wave PAW DFT, with no zero-point terms. Learned potentials proposed the structures, r²SCAN+rVV10 converged them, and any other method is a single point on those. RPBE has no dispersion term, so can put a state that dispersion binds, as it does a large adsorbed molecule, far too high. This sort missed our check against the temperatures at which chlorosilanes and TiCl₄ begin to etch fluoride powders, which tests only an order. Over 17 cases, the energy of an atom's whole removal from one flat face in r²SCAN+rVV10 put 28 of 38 like pairs (74%) in the measured order, where the mark was 75% and chance gives 50%. Those cases rest on seven slabs, and no other ligand or sort of surface was tested. With two or more ligands on the atom, one search alone can miss a far lower form. "], "members": [{"member": "Br", "note": "[Sr with 1 Br] → [vacancy] + SrFBr.", "r²SCAN+rVV10": 6.64, "HSE06-D3(BJ)": 6.62, "rev-vdW-DF2": 6.08, "RPBE": 4.74, "ωB97M-V": 6.72}, {"member": "CF₃COO", "note": "[Sr with 1 CF₃COO] → [vacancy] + SrF(CF₃COO).", "r²SCAN+rVV10": 6.34, "HSE06-D3(BJ)": 6.24, "rev-vdW-DF2": 5.75, "RPBE": 4.27, "ωB97M-V": 6.41}, {"member": "CH₃", "note": "[Sr with 1 CH₃] → [vacancy] + SrF(CH₃).", "r²SCAN+rVV10": 6.39, "HSE06-D3(BJ)": 6.27, "rev-vdW-DF2": 5.77, "RPBE": 4.49, "ωB97M-V": 6.46}, {"member": "CH₃COO", "note": "[Sr with 1 CH₃COO] → [vacancy] + SrF(CH₃COO).", "r²SCAN+rVV10": 6.2, "HSE06-D3(BJ)": 6.16, "rev-vdW-DF2": 5.66, "RPBE": 4.31, "ωB97M-V": 6.29}, {"member": "C₂H₅", "note": "[Sr with 1 C₂H₅] → [vacancy] + SrF(C₂H₅).", "r²SCAN+rVV10": 6.38, "HSE06-D3(BJ)": 6.3, "rev-vdW-DF2": 5.78, "RPBE": 4.37, "ωB97M-V": 6.49}, {"member": "H", "note": "[Sr with 1 H] → [vacancy] + SrHF.", "r²SCAN+rVV10": 6.55, "HSE06-D3(BJ)": 6.45, "rev-vdW-DF2": 5.99, "RPBE": 4.89, "ωB97M-V": 6.61}, {"member": "HCOO", "note": "[Sr with 1 HCOO] → [vacancy] + SrF(HCOO).", "r²SCAN+rVV10": 6.19, "HSE06-D3(BJ)": 6.12, "rev-vdW-DF2": 5.65, "RPBE": 4.34, "ωB97M-V": 6.27}, {"member": "I", "note": "[Sr with 1 I] → [vacancy] + SrFI.", "r²SCAN+rVV10": 6.58, "HSE06-D3(BJ)": 6.6, "rev-vdW-DF2": 6.01, "RPBE": 4.64, "ωB97M-V": 6.65}, {"member": "Me₂amd", "note": "[Sr with 1 Me₂amd] → [vacancy] + SrF(Me₂amd).", "r²SCAN+rVV10": 5.79, "HSE06-D3(BJ)": 5.77, "rev-vdW-DF2": 5.2, "RPBE": 3.55, "ωB97M-V": 5.85}, {"member": "NH₂", "note": "[Sr with 1 NH₂] → [vacancy] + SrF(NH₂).", "r²SCAN+rVV10": 6.44, "HSE06-D3(BJ)": 6.34, "rev-vdW-DF2": 5.88, "RPBE": 4.65, "ωB97M-V": 6.54}, {"member": "NMe₂", "note": "[Sr with 1 NMe₂] → [vacancy] + SrF(NMe₂).", "r²SCAN+rVV10": 6.26, "HSE06-D3(BJ)": 6.19, "rev-vdW-DF2": 5.65, "RPBE": 4.1, "ωB97M-V": 6.36}, {"member": "OCH₃", "note": "[Sr with 1 OCH₃] → [vacancy] + SrF(OCH₃).", "r²SCAN+rVV10": 6.61, "HSE06-D3(BJ)": 6.54, "rev-vdW-DF2": 6.07, "RPBE": 4.78, "ωB97M-V": 6.7}, {"member": "OiPr", "note": "[Sr with 1 OiPr] → [vacancy] + SrF(OiPr).", "r²SCAN+rVV10": 6.79, "HSE06-D3(BJ)": 6.74, "rev-vdW-DF2": 6.2, "RPBE": 4.67, "ωB97M-V": 6.88}, {"member": "acac", "note": "[Sr with 1 acac] → [vacancy] + SrF(acac).", "r²SCAN+rVV10": 5.89, "HSE06-D3(BJ)": 5.78, "rev-vdW-DF2": 5.26, "RPBE": 3.5, "ωB97M-V": 5.96}, {"member": "acnac", "note": "[Sr with 1 acnac] → [vacancy] + SrF(acnac).", "r²SCAN+rVV10": 5.83, "HSE06-D3(BJ)": 5.82, "rev-vdW-DF2": 5.26, "RPBE": 3.66, "ωB97M-V": 5.92}, {"member": "dmae", "note": "[Sr with 1 dmae] → [vacancy] + SrF(dmae).", "r²SCAN+rVV10": 6.69, "HSE06-D3(BJ)": 6.72, "rev-vdW-DF2": 6.12, "RPBE": 4.53, "ωB97M-V": 6.82}], "agreement": {"margin": 0.03, "all methods but RPBE": {"on_each_member's_sign": {"agree": 16, "disagree": 0}, "on_each_pair's_order": {"agree": 107, "disagree": 2, "too_close_to_tell": 11}}, "all methods": {"on_each_member's_sign": {"agree": 16, "disagree": 0}, "on_each_pair's_order": {"agree": 91, "disagree": 19, "too_close_to_tell": 10}}, "HSE06-D3(BJ) against r²SCAN+rVV10": {"on_each_member's_sign": {"agree": 16, "disagree": 0}, "on_each_pair's_order": {"agree": 109, "disagree": 1, "too_close_to_tell": 10}, "mean_difference": -0.0569, "mean_absolute_difference_as_percent_of_the_mean_size": 1.0, "mean_absolute_difference_in_changes_between_members_as_percent_of_their_mean_size": 15.2}, "rev-vdW-DF2 against r²SCAN+rVV10": {"on_each_member's_sign": {"agree": 16, "disagree": 0}, "on_each_pair's_order": {"agree": 110, "disagree": 0, "too_close_to_tell": 10}, "mean_difference": -0.577, "mean_absolute_difference_as_percent_of_the_mean_size": 9.1, "mean_absolute_difference_in_changes_between_members_as_percent_of_their_mean_size": 9.2}, "ωB97M-V against r²SCAN+rVV10": {"on_each_member's_sign": {"agree": 16, "disagree": 0}, "on_each_pair's_order": {"agree": 115, "disagree": 0, "too_close_to_tell": 5}, "mean_difference": 0.085, "mean_absolute_difference_as_percent_of_the_mean_size": 1.3, "mean_absolute_difference_in_changes_between_members_as_percent_of_their_mean_size": 6.1}, "RPBE against r²SCAN+rVV10": {"on_each_member's_sign": {"agree": 16, "disagree": 0}, "on_each_pair's_order": {"agree": 95, "disagree": 16, "too_close_to_tell": 9}, "mean_difference": -2.0, "mean_absolute_difference_as_percent_of_the_mean_size": 31.6, "mean_absolute_difference_in_changes_between_members_as_percent_of_their_mean_size": 63.1}}}, {"quantity": "the energy of the whole removal from this site, in eV", "methods_and_checks": ["A model of a step in thermal atomic layer etching. Materials and reagents are varied systematically, so this pair needn't be a known or workable etch. Each value is the energy of its equation's right side less the left, so a large positive one is a very unfavourable step. What isn't in square brackets is a gas. Each gas is the one written molecule, though some would condense or form dimers, as those of Al and Ga do strongly. Plane-wave PAW DFT, with no zero-point terms. Learned potentials proposed the structures, r²SCAN+rVV10 converged them, and any other method is a single point on those. RPBE has no dispersion term, so can put a state that dispersion binds, as it does a large adsorbed molecule, far too high. This sort missed our check against the temperatures at which chlorosilanes and TiCl₄ begin to etch fluoride powders, which tests only an order. Over 17 cases, the energy of an atom's whole removal from one flat face in r²SCAN+rVV10 put 28 of 38 like pairs (74%) in the measured order, where the mark was 75% and chance gives 50%. Those cases rest on seven slabs, and no other ligand or sort of surface was tested. With two or more ligands on the atom, one search alone can miss a far lower form. "], "members": [{"member": "Br", "note": "[surface] + HBr → [vacancy] + SrFBr + HF.", "r²SCAN+rVV10": 6.33, "HSE06-D3(BJ)": 6.12, "rev-vdW-DF2": 5.88, "RPBE": 4.68, "ωB97M-V": 6.38}, {"member": "CF₃COO", "note": "[surface] + CF₃COOH → [vacancy] + SrF(CF₃COO) + HF.", "r²SCAN+rVV10": 6.2, "HSE06-D3(BJ)": 6.05, "rev-vdW-DF2": 5.7, "RPBE": 4.6, "ωB97M-V": 6.26}, {"member": "CH₃", "note": "[surface] + CH₄ → [vacancy] + SrF(CH₃) + HF.", "r²SCAN+rVV10": 9.6, "HSE06-D3(BJ)": 9.32, "rev-vdW-DF2": 8.92, "RPBE": 7.71, "ωB97M-V": 9.59}, {"member": "CH₃COO", "note": "[surface] + CH₃COOH → [vacancy] + SrF(CH₃COO) + HF.", "r²SCAN+rVV10": 6.41, "HSE06-D3(BJ)": 6.25, "rev-vdW-DF2": 5.9, "RPBE": 4.81, "ωB97M-V": 6.47}, {"member": "C₂H₅", "note": "[surface] + C₂H₆ → [vacancy] + SrF(C₂H₅) + HF.", "r²SCAN+rVV10": 9.69, "HSE06-D3(BJ)": 9.46, "rev-vdW-DF2": 9.05, "RPBE": 7.91, "ωB97M-V": 9.75}, {"member": "H", "note": "[surface] + H₂ → [vacancy] + SrHF + HF.", "r²SCAN+rVV10": 9.07, "HSE06-D3(BJ)": 8.75, "rev-vdW-DF2": 8.43, "RPBE": 7.19, "ωB97M-V": 9.0}, {"member": "HCOO", "note": "[surface] + HCOOH → [vacancy] + SrF(HCOO) + HF.", "r²SCAN+rVV10": 6.38, "HSE06-D3(BJ)": 6.22, "rev-vdW-DF2": 5.87, "RPBE": 4.77, "ωB97M-V": 6.43}, {"member": "I", "note": "[surface] + HI → [vacancy] + SrFI + HF.", "r²SCAN+rVV10": 6.32, "HSE06-D3(BJ)": 6.08, "rev-vdW-DF2": 5.9, "RPBE": 4.67, "ωB97M-V": 6.36}, {"member": "Me₂amd", "note": "[surface] + H(Me₂amd) → [vacancy] + SrF(Me₂amd) + HF.", "r²SCAN+rVV10": 7.19, "HSE06-D3(BJ)": 6.98, "rev-vdW-DF2": 6.63, "RPBE": 5.56, "ωB97M-V": 7.24}, {"member": "NH₂", "note": "[surface] + NH₃ → [vacancy] + SrF(NH₂) + HF.", "r²SCAN+rVV10": 8.48, "HSE06-D3(BJ)": 8.27, "rev-vdW-DF2": 7.86, "RPBE": 6.69, "ωB97M-V": 8.52}, {"member": "NMe₂", "note": "[surface] + HNMe₂ → [vacancy] + SrF(NMe₂) + HF.", "r²SCAN+rVV10": 8.48, "HSE06-D3(BJ)": 8.28, "rev-vdW-DF2": 7.86, "RPBE": 6.74, "ωB97M-V": 8.58}, {"member": "OCH₃", "note": "[surface] + CH₃OH → [vacancy] + SrF(OCH₃) + HF.", "r²SCAN+rVV10": 7.51, "HSE06-D3(BJ)": 7.33, "rev-vdW-DF2": 6.91, "RPBE": 5.78, "ωB97M-V": 7.58}, {"member": "OiPr", "note": "[surface] + iPrOH → [vacancy] + SrF(OiPr) + HF.", "r²SCAN+rVV10": 7.5, "HSE06-D3(BJ)": 7.31, "rev-vdW-DF2": 6.9, "RPBE": 5.78, "ωB97M-V": 7.56}, {"member": "acac", "note": "[surface] + Hacac → [vacancy] + SrF(acac) + HF.", "r²SCAN+rVV10": 6.29, "HSE06-D3(BJ)": 6.11, "rev-vdW-DF2": 5.8, "RPBE": 4.69, "ωB97M-V": 6.29}, {"member": "acnac", "note": "[surface] + Hacnac → [vacancy] + SrF(acnac) + HF.", "r²SCAN+rVV10": 6.75, "HSE06-D3(BJ)": 6.55, "rev-vdW-DF2": 6.24, "RPBE": 5.13, "ωB97M-V": 6.76}, {"member": "dmae", "note": "[surface] + Hdmae → [vacancy] + SrF(dmae) + HF.", "r²SCAN+rVV10": 7.06, "HSE06-D3(BJ)": 6.93, "rev-vdW-DF2": 6.51, "RPBE": 5.56, "ωB97M-V": 7.16}], "agreement": {"margin": 0.03, "all methods but RPBE": {"on_each_member's_sign": {"agree": 16, "disagree": 0}, "on_each_pair's_order": {"agree": 108, "disagree": 0, "too_close_to_tell": 12}}, "all methods": {"on_each_member's_sign": {"agree": 16, "disagree": 0}, "on_each_pair's_order": {"agree": 107, "disagree": 0, "too_close_to_tell": 13}}, "HSE06-D3(BJ) against r²SCAN+rVV10": {"on_each_member's_sign": {"agree": 16, "disagree": 0}, "on_each_pair's_order": {"agree": 113, "disagree": 0, "too_close_to_tell": 7}, "mean_difference": -0.203, "mean_absolute_difference_as_percent_of_the_mean_size": 2.7, "mean_absolute_difference_in_changes_between_members_as_percent_of_their_mean_size": 3.9}, "rev-vdW-DF2 against r²SCAN+rVV10": {"on_each_member's_sign": {"agree": 16, "disagree": 0}, "on_each_pair's_order": {"agree": 111, "disagree": 0, "too_close_to_tell": 9}, "mean_difference": -0.556, "mean_absolute_difference_as_percent_of_the_mean_size": 7.5, "mean_absolute_difference_in_changes_between_members_as_percent_of_their_mean_size": 6.3}, "ωB97M-V against r²SCAN+rVV10": {"on_each_member's_sign": {"agree": 16, "disagree": 0}, "on_each_pair's_order": {"agree": 114, "disagree": 0, "too_close_to_tell": 6}, "mean_difference": 0.0419, "mean_absolute_difference_as_percent_of_the_mean_size": 0.7, "mean_absolute_difference_in_changes_between_members_as_percent_of_their_mean_size": 3.3}, "RPBE against r²SCAN+rVV10": {"on_each_member's_sign": {"agree": 16, "disagree": 0}, "on_each_pair's_order": {"agree": 113, "disagree": 0, "too_close_to_tell": 7}, "mean_difference": -1.69, "mean_absolute_difference_as_percent_of_the_mean_size": 22.6, "mean_absolute_difference_in_changes_between_members_as_percent_of_their_mean_size": 8.9}}}, {"quantity": "the energy of the whole removal from the bulk crystal, in eV", "methods_and_checks": ["A model of a step in thermal atomic layer etching. Materials and reagents are varied systematically, so this pair needn't be a known or workable etch. Each value is the energy of its equation's right side less the left, so a large positive one is a very unfavourable step. What isn't in square brackets is a gas. Each gas is the one written molecule, though some would condense or form dimers, as those of Al and Ga do strongly. Plane-wave PAW DFT, with no zero-point terms. Learned potentials proposed the structures, r²SCAN+rVV10 converged them, and any other method is a single point on those. RPBE has no dispersion term, so can put a state that dispersion binds, as it does a large adsorbed molecule, far too high. This sort missed our check against the temperatures at which chlorosilanes and TiCl₄ begin to etch fluoride powders, which tests only an order. Over 17 cases, the energy of an atom's whole removal from one flat face in r²SCAN+rVV10 put 28 of 38 like pairs (74%) in the measured order, where the mark was 75% and chance gives 50%. Those cases rest on seven slabs, and no other ligand or sort of surface was tested. With two or more ligands on the atom, one search alone can miss a far lower form. "], "members": [{"member": "Br", "note": "[Sr's share of the crystal] + HBr → SrFBr + HF.", "r²SCAN+rVV10": 4.17, "HSE06-D3(BJ)": 4.05, "rev-vdW-DF2": 3.86, "RPBE": 2.91, "ωB97M-V": 4.14}, {"member": "CF₃COO", "note": "[Sr's share of the crystal] + CF₃COOH → SrF(CF₃COO) + HF.", "r²SCAN+rVV10": 4.04, "HSE06-D3(BJ)": 3.98, "rev-vdW-DF2": 3.68, "RPBE": 2.84, "ωB97M-V": 4.02}, {"member": "CH₃", "note": "[Sr's share of the crystal] + CH₄ → SrF(CH₃) + HF.", "r²SCAN+rVV10": 7.44, "HSE06-D3(BJ)": 7.25, "rev-vdW-DF2": 6.9, "RPBE": 5.95, "ωB97M-V": 7.35}, {"member": "CH₃COO", "note": "[Sr's share of the crystal] + CH₃COOH → SrF(CH₃COO) + HF.", "r²SCAN+rVV10": 4.25, "HSE06-D3(BJ)": 4.18, "rev-vdW-DF2": 3.88, "RPBE": 3.05, "ωB97M-V": 4.23}, {"member": "C₂H₅", "note": "[Sr's share of the crystal] + C₂H₆ → SrF(C₂H₅) + HF.", "r²SCAN+rVV10": 7.54, "HSE06-D3(BJ)": 7.4, "rev-vdW-DF2": 7.03, "RPBE": 6.15, "ωB97M-V": 7.51}, {"member": "H", "note": "[Sr's share of the crystal] + H₂ → SrHF + HF.", "r²SCAN+rVV10": 6.91, "HSE06-D3(BJ)": 6.68, "rev-vdW-DF2": 6.41, "RPBE": 5.43, "ωB97M-V": 6.76}, {"member": "HCOO", "note": "[Sr's share of the crystal] + HCOOH → SrF(HCOO) + HF.", "r²SCAN+rVV10": 4.22, "HSE06-D3(BJ)": 4.15, "rev-vdW-DF2": 3.85, "RPBE": 3.01, "ωB97M-V": 4.19}, {"member": "I", "note": "[Sr's share of the crystal] + HI → SrFI + HF.", "r²SCAN+rVV10": 4.16, "HSE06-D3(BJ)": 4.02, "rev-vdW-DF2": 3.88, "RPBE": 2.91, "ωB97M-V": 4.12}, {"member": "Me₂amd", "note": "[Sr's share of the crystal] + H(Me₂amd) → SrF(Me₂amd) + HF.", "r²SCAN+rVV10": 5.03, "HSE06-D3(BJ)": 4.91, "rev-vdW-DF2": 4.61, "RPBE": 3.8, "ωB97M-V": 5.0}, {"member": "NH₂", "note": "[Sr's share of the crystal] + NH₃ → SrF(NH₂) + HF.", "r²SCAN+rVV10": 6.32, "HSE06-D3(BJ)": 6.2, "rev-vdW-DF2": 5.84, "RPBE": 4.93, "ωB97M-V": 6.28}, {"member": "NMe₂", "note": "[Sr's share of the crystal] + HNMe₂ → SrF(NMe₂) + HF.", "r²SCAN+rVV10": 6.32, "HSE06-D3(BJ)": 6.21, "rev-vdW-DF2": 5.84, "RPBE": 4.98, "ωB97M-V": 6.34}, {"member": "OCH₃", "note": "[Sr's share of the crystal] + CH₃OH → SrF(OCH₃) + HF.", "r²SCAN+rVV10": 5.35, "HSE06-D3(BJ)": 5.26, "rev-vdW-DF2": 4.89, "RPBE": 4.02, "ωB97M-V": 5.34}, {"member": "OiPr", "note": "[Sr's share of the crystal] + iPrOH → SrF(OiPr) + HF.", "r²SCAN+rVV10": 5.34, "HSE06-D3(BJ)": 5.24, "rev-vdW-DF2": 4.88, "RPBE": 4.02, "ωB97M-V": 5.32}, {"member": "acac", "note": "[Sr's share of the crystal] + Hacac → SrF(acac) + HF.", "r²SCAN+rVV10": 4.14, "HSE06-D3(BJ)": 4.04, "rev-vdW-DF2": 3.78, "RPBE": 2.93, "ωB97M-V": 4.05}, {"member": "acnac", "note": "[Sr's share of the crystal] + Hacnac → SrF(acnac) + HF.", "r²SCAN+rVV10": 4.59, "HSE06-D3(BJ)": 4.48, "rev-vdW-DF2": 4.22, "RPBE": 3.37, "ωB97M-V": 4.52}, {"member": "dmae", "note": "[Sr's share of the crystal] + Hdmae → SrF(dmae) + HF.", "r²SCAN+rVV10": 4.91, "HSE06-D3(BJ)": 4.86, "rev-vdW-DF2": 4.49, "RPBE": 3.8, "ωB97M-V": 4.92}], "agreement": {"margin": 0.03, "all methods but RPBE": {"on_each_member's_sign": {"agree": 16, "disagree": 0}, "on_each_pair's_order": {"agree": 109, "disagree": 0, "too_close_to_tell": 11}}, "all methods": {"on_each_member's_sign": {"agree": 16, "disagree": 0}, "on_each_pair's_order": {"agree": 108, "disagree": 0, "too_close_to_tell": 12}}, "HSE06-D3(BJ) against r²SCAN+rVV10": {"on_each_member's_sign": {"agree": 16, "disagree": 0}, "on_each_pair's_order": {"agree": 114, "disagree": 0, "too_close_to_tell": 6}, "mean_difference": -0.114, "mean_absolute_difference_as_percent_of_the_mean_size": 2.1, "mean_absolute_difference_in_changes_between_members_as_percent_of_their_mean_size": 3.7}, "rev-vdW-DF2 against r²SCAN+rVV10": {"on_each_member's_sign": {"agree": 16, "disagree": 0}, "on_each_pair's_order": {"agree": 110, "disagree": 0, "too_close_to_tell": 10}, "mean_difference": -0.418, "mean_absolute_difference_as_percent_of_the_mean_size": 7.9, "mean_absolute_difference_in_changes_between_members_as_percent_of_their_mean_size": 6.3}, "ωB97M-V against r²SCAN+rVV10": {"on_each_member's_sign": {"agree": 16, "disagree": 0}, "on_each_pair's_order": {"agree": 113, "disagree": 0, "too_close_to_tell": 7}, "mean_difference": -0.04, "mean_absolute_difference_as_percent_of_the_mean_size": 0.8, "mean_absolute_difference_in_changes_between_members_as_percent_of_their_mean_size": 3.2}, "RPBE against r²SCAN+rVV10": {"on_each_member's_sign": {"agree": 16, "disagree": 0}, "on_each_pair's_order": {"agree": 113, "disagree": 0, "too_close_to_tell": 7}, "mean_difference": -1.29, "mean_absolute_difference_as_percent_of_the_mean_size": 24.3, "mean_absolute_difference_in_changes_between_members_as_percent_of_their_mean_size": 8.8}}}]}